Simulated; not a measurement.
{"formula": "Bi12SiO20", "space_group": "I23", "property": "an insulator's gap by GW with its levels iterated, and r²SCAN's screening held", "method": {"name": "evGW₀, starting from the crystal as relaxed in r²SCAN", "program": "VASP 6.6.1; our DFT code", "as_run": ["evGW₀, by VASP on top of our DFT code's G₀W₀, on the structure that r²SCAN relaxed in our DFT code, without spin–orbit coupling or phonons. The levels in G are iterated, while the orbitals and the screening stay r²SCAN's."], "by_quantity": ["band gap, least direct gap: evGW₀"], "in_general": "The quasiparticle levels are put back into the Green's function until they reproduce themselves, while the orbitals and the screening stay r²SCAN's. That suits s and p semiconductors, and fails where r²SCAN's bands are poor. Spin–orbit coupling and phonons are left out. On nine simple solids it missed measured gaps, with phonons' effect removed, by 0.1 eV on average and 0.4 at worst. Our DFT code calculates the first step and VASP the further cycles. Our own scripts extrapolate the first step in plane waves and k-points, add the cycles' change, and interpolate onto denser bands."}, "notes": ["evGW₀, by VASP on top of our DFT code's G₀W₀, on the structure that r²SCAN relaxed in our DFT code, without spin–orbit coupling or phonons. The levels in G are iterated, while the orbitals and the screening stay r²SCAN's.", "Spin–orbit coupling on Bi can narrow the gap by tenths of an eV or more where its p or d states form a band edge, above all a degenerate one."], "structure": {"cell": {"a": 10.147}, "sites": [["Bi", "24f", 0.0162, 0.1759, 0.3178], ["Si", "2a", 0, 0, 0], ["O", "8c", 0.1972, 0.1972, 0.1972], ["O", "8c", 0.4061, 0.4061, 0.4061], ["O", "24f", 0.0136, 0.3667, 0.7503]], "relaxed_in": "r²SCAN", "starting_structure": "a measured one from the Crystallography Open Database"}, "values": {"band_gap_by_evGW₀_in_eV": 3.94, "least_direct_gap_by_evGW₀_in_eV": 4.26}, "notes_on_the_results": {"notes": ["Band gap by evGW₀: 3.94 eV, indirect, from Γ to H. The least direct gap is 4.26 eV, at a point near k = (0.6, 0, 0). Here k is in the reciprocal axes of the conventional cell.", "Between the two edge states r²SCAN gives a gap of 2.92 eV, one step of GW from it gives 3.83 and evGW₀ gives 3.94.", "One step keeps only the share Z of the correction, 0.76 at the top and 0.82 at the bottom, and iterating the levels restores part of the rest.", "Convergence: the first step is our DFT code's, extrapolated in its k-mesh and basis, with a remainder that is fitted to higher cutoffs in small cells. What the cycles add to it is VASP's, on 2 k-points with the screening cut off at 100 eV. The numerical error is about ±0.13 eV, its largest part from the first step's extrapolations."], "on_the_method": {"caveats": ["The numerical error is about ±0.13 eV, its largest part from the first step's extrapolations."], "uncertainty_of_the_calculation": {"band gap": "0.13 eV"}}}, "run_times": {"this_calculation": ["Our DFT code, G₀W₀@r²SCAN quasiparticle energies with their ground state, 4 runs (33 atoms): from 53 s (1 k-point, 1,476 bands, 105 eV screening cutoff) to 12 min (16 k-points, 1,338 bands, 100 eV screening cutoff) on 16 vCPUs, summing to 23 min.", "Our DFT code, G₀W₀@r²SCAN quasiparticle energies with their ground state (33 atoms, 1 k-point, 1,338 bands, 100 eV screening cutoff): 3.8 min on 4 vCPUs (Intel Xeon).", "Our DFT code, G₀W₀@r²SCAN quasiparticle energies with their ground state (33 atoms, 1 k-point, 5,173 bands, 260 eV screening cutoff): 8.5 min on 60 vCPUs (AMD EPYC).", "Our DFT code, r²SCAN single point with band energies (33 atoms, 3×3×3 k-mesh, bands at 1 k-point): 22 s on 4 vCPUs (Intel Xeon)."]}}